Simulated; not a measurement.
{"formula": "Ca2Au5Zn4", "space_group": "Immm", "property": "Mössbauer parameters", "of": {"nucleus": "197Au"}, "method": {"name": "r²SCAN", "program": "dft", "known_error": "Those of linear gold(I) were 11 to 38% too small, and those of square-planar gold(III) up to 1.9 mm/s off, most of all where the measured one is near zero."}, "notes": ["Spin–orbit coupling is left out, which can move the gradients at and beside Au. In our tests it moved some heavy elements' by next to nothing, and Bi's in Bi₂Se₃ by over half.", "Where the asymmetry is near 1, the signs and Vzz's axis say little.", "The line was fitted to shifts from −1.47 to +2.45 mm/s, so one outside that range may be further off."], "structure": {"cell": {"a": 5.54, "b": 8.315, "c": 9.53}, "sites": [["Ca", "4g", 0, 0.2493, 0], ["Au", "2b", 0, 0.5, 0.5], ["Au", "8m", 0.2489, 0, 0.2846], ["Zn", "8l", 0, 0.2574, 0.3348]], "relaxed_in": "r²SCAN", "starting_structure": "a calculated one from the Alexandria database"}, "values": {"sites": {"Au1": {"isomer_shift_mm_per_s": null, "quadrupole_splitting_mm_per_s": -3.54, "Vzz_1e21_V_per_m2": -29.8, "asymmetry": 0.87, "Vzz_axis": "along b"}, "Au2": {"isomer_shift_mm_per_s": null, "quadrupole_splitting_mm_per_s": 2.83, "Vzz_1e21_V_per_m2": 24.8, "asymmetry": 0.67, "Vzz_axis": "at 82° to its shortest bond (to Zn)"}}}, "ground_state": {"method": "r²SCAN", "program": "dft", "energy_above_hull_meV_per_atom": 98, "magnetic_order": "none"}, "notes_on_the_results": {"notes": ["The parameters are for atoms at rest. Velocities are for the γ ray of 77.3 keV. The splitting has the sign of eQVzz, for the ground level's tabulated quadrupole moment Q of +547 mb (Stone, IAEA, INDC(NDS)-0833, 2021). A site's number counts its element's sites in the structure's order.", "At Au1 the isomer shift comes out as +3.63 mm/s.", "At Au2 the isomer shift comes out as +3.17 mm/s.", "By Löwdin's projections in the DFT code, Au1's d orbitals hold 9.77 electrons, and dxy + dx²−y² − (dxz + dyz)/2 − dz² is +0.04, with z along the axis of Vzz; Au2's d orbitals hold 9.75 electrons, and dxy + dx²−y² − (dxz + dyz)/2 − dz² is −0.05, with z along the axis of Vzz. These counts move charge from anions to cations, so they compare only between sites with like neighbours, and to about 0.03 electron. A positive imbalance makes Vzz more positive, but uneven p orbitals, which aren't counted, often outweigh it.", "The isomer shift is against a source in Pt, from the density at the nucleus by a straight line that is fitted to the measured shifts of 12 sites. It misses those by nearly a fifth of their range, so the shift isn't given as a value."]}, "run_times": {"this_property": ["r²SCAN single point with electric field gradients (11 atoms, 864 k-points): 72 s on 4 vCPUs (Intel Xeon).", "r²SCAN single point with electric field gradients on a coarser k-mesh as a check (11 atoms, 500 k-points): 82 s on 4 vCPUs (Intel Xeon).", "r²SCAN single point (11 atoms, 500 k-points): 9 s on 16 vCPUs (AMD EPYC).", "Together these used 13 vCPU-minutes."]}}